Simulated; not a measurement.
{"formula": "Nb2Co2GaSb", "space_group": "I-42d", "property": "dielectric response", "method": {"name": "r²SCAN perturbation theory, at 0 K", "program": "dft"}, "notes": ["In our tests on crystals that have gaps under 1.5 eV and no Pb or Bi, the electronic permittivity was up to 40% off.", "The indices and the reflectance, at normal incidence, hold well below the gap and above the vibrations, and the polarisability is by Clausius and Mossotti's relation. A single permittivity is a mean over directions, and the single index and the reflectance follow from the mean electronic permittivity. The principal indices are listed lowest first, and the birefringence is their spread.", "Tensors have x along a and y in the plane of a and b, and a Born tensor is that of the atom at its site's listed position, with a row for each direction of the field.", "The listed frequencies are harmonic, at Γ and transverse, with each degenerate set given once. Stability away from Γ wasn't calculated.", "The static permittivity is for a cell that keeps its shape, so it leaves out any part from a piezoelectric strain.", "The values leave out spin–orbit coupling.", "The remaining notes are on the crystal's structure and ground state.", "r²SCAN puts the magnetic metals Cr, Fe and Co too low in energy beside many of their compounds, so one that has been made can seem unstable, most of all where that element is among its competing phases.", "In an intermetallic compound, boride, carbide or silicide of a transition metal, the gap in r²SCAN can be too wide as well as too narrow."], "caution": "Some of these results are doubtful; see the notes after them.", "values": {"static_permittivity": 33.8, "electronic_permittivity": 21.7, "ionic_permittivity": 12.0, "refractive_index": 4.66, "principal_refractive_indices": [4.661, 4.661, 4.666], "birefringence": 0.005, "reflectance_below_the_gap": 0.418, "electronic_polarisability_Å3_per_formula_unit": 20.5, "static_permittivity_tensor": [[33.8, 0, 0], [0, 33.8, 0], [0, 0, 33.6]], "electronic_permittivity_tensor": [[21.7, 0, 0], [0, 21.7, 0], [0, 0, 21.8]], "born_charges_e": [{"site": "Nb", "mean": 4.27, "tensor": [[4.44, 0.53, 0], [0.56, 4.13, 0], [0, 0, 4.24]]}, {"site": "Co", "mean": -5.89, "tensor": [[-5.92, 0, 0], [0, -5.91, 0.14], [0, -0.13, -5.86]]}, {"site": "Ga", "mean": 1.26, "tensor": [[1.31, 0.1, 0], [-0.1, 1.31, 0], [0, 0, 1.17]]}, {"site": "Sb", "mean": 1.98, "tensor": [[1.94, -0.17, 0], [0.17, 1.94, 0], [0, 0, 2.07]]}], "infrared_active_frequencies_cm-1": [115, 120, 131, 172, 196, 210, 216, 224, 238, 253, 262, 265, 277, 285], "permittivity_that_each_adds": [0.02, 0.02, 0.01, 0.0, 0.23, 0.11, 0.04, 0.06, 0.28, 2.92, 4.72, 1.41, 1.23, 0.98], "other_optical_frequencies_cm-1": [114, 180, 200, 203, 241, 243, 260, 277, 296], "highest_polar_longitudinal_frequency_cm-1": 329}, "structure": {"cell": {"a": 5.817, "c": 11.602}, "sites": [["Nb", "8c", 0, 0, 0.2428], ["Co", "8d", 0.2483, 0.25, 0.125], ["Ga", "4a", 0, 0, 0], ["Sb", "4b", 0, 0, 0.5]], "relaxed_in": "r²SCAN", "starting_structure": "a calculated one from the Open Quantum Materials Database"}, "ground_state": {"method": "r²SCAN", "program": "dft", "energy_above_hull_meV_per_atom": 15, "magnetic_order": "none"}, "notes_on_the_results": {"notes": ["The k-mesh may be coarse for the vibrations. It wasn't refined further, since a small error in their forces would change the static permittivity by under 4%.", "The least direct gap is only 0.98 eV in r²SCAN, whose gaps are usually too narrow, so the electronic permittivity and the figures that grow with it may be too large. In our tests r²SCAN's ε∞ was 7% above measurement in GaAs, but 29% in Cu₂O, whose band edge has d states.", "Of the 12.0 that the ions add to the mean permittivity, 4.72 comes from the vibration at 262 cm⁻¹ (kinetic energy 56% Co, 23% Nb and 21% Sb), 2.92 from that at 253 cm⁻¹ (78% Co and 14% Nb) and 1.41 from that at 265 cm⁻¹ (59% Nb, 19% Sb and 13% Co). The lowest vibration that adds 0.1 or more is at 196 cm⁻¹ (57% Co, 31% Nb and 10% Ga), and adds 0.23. The polar vibrations' mean frequency, weighted by what each adds and taken over inverse squares, is 259 cm⁻¹.", "The lowest optical vibration's kinetic energy is 44% Sb, 40% Nb and 14% Ga, and the highest one's 99% Co.", "The remaining notes are on the crystal's structure and ground state.", "The crystal lies 15 meV per atom above another structure of this formula, one from our own calculations in space group R3m."], "on_the_method": {"known_error": "In our tests against measurements, in r²SCAN, electronic permittivities over 5, in transition metals' compounds, were typically 16% too high (12 crystals), and static ones from 20 to 40 were 16% off (20, mostly measured at room temperature)."}}, "run_times": {"this_property": ["r²SCAN DFPT Γ-point phonons, permittivity and Born charges with their ground state (12 atoms, 147 k-points, further k-points of its own for the field's response): 2.4 min on 16 vCPUs (Intel Xeon)."]}}